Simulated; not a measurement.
{"formula": "LaScNi2Si4", "space_group": "Amm2", "property": "orbital make-up of the electronic states", "method": {"name": "r²SCAN, with Löwdin's projections of the states", "program": "our DFT code", "known_error": "In our tests on 61 crystals, our DFT code and VASP agreed within 0.05 eV on a centre and 1 point on a share nine times in ten, but another choice of orbitals often changes a share by 10 to 60% of itself, and typically moves a centre by 0.1 eV, or by 0.3 for an early metal's d and 0.7 for a metal's p."}, "notes": ["Our DFT code projects the states on free atoms' orbitals, made orthogonal by Löwdin's method, and our own script averages over energy, so counts and shares are approximate.", "A shell's centre is the mean energy of the middle 80% of its filled states, over all its element's atoms, and its marks are the means around their 10% and 90% points. Its count includes its share of the bonds, so a formally empty shell has one too.", "Energies are from the Fermi level, and states are counted down to −12 eV, or −17 for La 5d, Sc 3d and Si 3p. A shell may have gaps between its marks, so its centre is a mean and needn't be a level. Weight in a distant band can pull a mark far out, and the centre too.", "Densities of states are of both spins, and are converged to about 5%, except beside narrow peaks and in dips. Those at the Fermi level are averaged over about 0.1 eV, so beside a steep edge they take in its tail.", "The rest of the states lies in shells that aren't named, such as most elements' outer s, or in no orbital, as between the atoms. Most metals' empty p shells aren't projected on, so their neighbours' counts and shares take in part of that weight.", "The d shells of La and Sc are wide enough to take in part of the neighbours' states, so their weight in the filled states and at the Fermi level can be too high.", "The f shell of La is empty in the free atom, so its count is mixed in from other states, and its weight in the filled states and at the Fermi level depends much on the projection."], "structure": {"cell": {"a": 3.971, "b": 4.025, "c": 16.41}, "sites": [["La", "2a", 0, 0, 0], ["Sc", "2b", 0.5, 0, 0.2137], ["Ni", "2a", 0, 0, 0.783], ["Ni", "2b", 0.5, 0, 0.4253], ["Si", "2a", 0, 0, 0.3509], ["Si", "2a", 0, 0, 0.6501], ["Si", "2b", 0.5, 0, 0.5709], ["Si", "2b", 0.5, 0, 0.8512]], "relaxed_in": "r²SCAN", "starting_structure": "a calculated one from the Open Quantum Materials Database"}, "values": {"filled_shells": {"La 5d": {"electrons_per_atom": 2.5, "centre_eV": -3.0, "lower_mark_eV": -8.5, "upper_mark_eV": -0.5}, "La 4f": {"electrons_per_atom": 0.2, "centre_eV": -2.0, "lower_mark_eV": -5.7, "upper_mark_eV": -0.3}, "Sc 3d": {"electrons_per_atom": 1.9, "centre_eV": -2.11, "lower_mark_eV": -6.7, "upper_mark_eV": -0.3}, "Ni 3d": {"electrons_per_atom": 8.9, "centre_eV": -2.63, "lower_mark_eV": -4.2, "upper_mark_eV": -1.3}, "Si 3p": {"electrons_per_atom": 3.0, "centre_eV": -3.74, "lower_mark_eV": -8.2, "upper_mark_eV": -1.0}}, "states_at_the_fermi_level_per_eV_per_atom": 0.36, "mean_states_per_eV_per_atom_in_ranges_from_the_fermi_level": {"−1.5 to 0 eV": 0.55, "−0.3 to 0 eV": 0.39, "0 to 0.3 eV": 0.36, "0 to 1.5 eV": 0.34}, "shares_at_the_fermi_level_percent": {"Si 3p": 28, "Ni 3d": 22, "Sc 3d": 20, "La 5d": 16, "La 4f": 3, "the rest": 12}, "states_at_the_fermi_level_per_eV_per_atom_of_its_element": {"La 5d": 0.45, "La 4f": 0.08, "Sc 3d": 0.58, "Ni 3d": 0.33, "Si 3p": 0.2}}, "ground_state": {"method": "r²SCAN", "program": "our DFT code", "energy_above_hull_meV_per_atom": 34, "magnetic_order": "none"}, "notes_on_the_results": {"notes": ["Within 1.5 eV of the Fermi level the density of states, per eV and atom and averaged over about 0.1 eV, is highest (0.76) at the lower end of that range. Within 1.5 eV of the Fermi level it is lowest (0.20) at +0.55 eV."]}, "run_times": {"this_property": ["Our DFT code, r²SCAN single point with density of states (8 atoms, 9×9×9 k-mesh, 17×17×17 k-mesh for the density of states): 42 s on 16 vCPUs (AMD EPYC)."]}}